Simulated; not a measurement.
{"formula": "ZrTe", "space_group": "P-6m2", "property": "dilute substitutional solute", "of": {"solute": "Ba"}, "method": {"name": "r²SCAN supercell, relaxed in a fixed cell and corrected for its strain", "program": "dft", "known_error": "In pure non-magnetic metals, plain r²SCAN missed 22 measured heats of solution by 0.13 eV on average and up to 0.5, 32 changes of volume by 0.6 Å³ and up to 3.8, with transition metals' the worst, and 18 bindings with a vacancy by 0.07 eV and up to 0.2, and all three heats at saturation were 0.3 to 0.7 eV too high; no compound was checked."}, "notes": ["One atom of Ba took the place of one of Zr or Te in a supercell of 54 atoms that repeats every 11.4 Å, and the atoms were relaxed in the fixed cell. Each of two unlike sites was calculated.", "The values leave out spin–orbit coupling."], "caution": "Some of these results are doubtful; see the notes after them.", "structure": {"cell": {"a": 3.806, "c": 3.869}, "sites": [["Zr", "1a", 0, 0, 0], ["Te", "1d", "1/3", "2/3", 0.5]], "relaxed_in": "r²SCAN", "starting_structure": "a measured one from the Crystallography Open Database"}, "values": {"replaces": "Zr", "heat_of_solution_from_its_element_eV": 0.7, "chemical_potential_of_the_replaced_atom_for_that_heat_from_its_element_eV": -0.74, "heat_of_solution_at_saturation_eV": 3.6, "change_of_volume_Å3_per_solute_atom": 28.5}, "ground_state": {"method": "r²SCAN", "program": "dft", "energy_above_hull_meV_per_atom": 0, "magnetic_order": "none"}, "notes_on_the_results": {"notes": ["Its heat of solution on Zr is 0.70 eV, counted from bcc Ba (space group Im-3m). That is for the growth of the host that favours the solute most, with a chemical potential, counted from the element at 0 K, of −0.74 eV for Zr, in equilibrium with solid Zr₃Te₄ (structure by analogy). The heat would be 4.28 eV on Te, in the growth that favours each. So those differences needn't be site preferences. The Ba prefers the site of Zr to that of Te by 3.99 eV where the host is grown poorest in Zr, and the site of Zr to that of Te by 3.17 eV where it is poorest in Te. At saturation the heat on Zr is 3.60 eV, with chemical potentials, counted from the elements at 0 K, of −2.50 eV for Ba and −0.33 eV for Zr, in equilibrium with solid BaTe from the Materials Project. The higher the heat at saturation, the less dissolves.", "With the Ba on Zr, relaxing moves the nearest atoms: 6 Te by 0.17 Å outwards. The Ba stays on the site, and as nearest neighbours has 6 Te at 3.09 Å. By the cell's stress and the host's bulk modulus, each atom of Ba would swell the crystal by 28.5 Å³, or 117% of a mean atom's volume. For the fixed cell's strain, 0.13 eV has been taken off its energy there. For a large misfit, larger cells changed the heats by up to 0.2 eV in our three tests, and may change them by more. The Ba itself has next to no moment. The cell has a net moment of 0.63 μB. The heat is that of this magnetic state, though a real metal may screen such moments, and the functional may overstate them.", "On Te the Ba would change the volume by +12.8 Å³, and has 6 Zr at 3.10 Å.", "No site between the atoms was calculated. Each cell was relaxed again after the Ba had been pushed 0.3 Å off its place, so that no symmetry could hold it. That gained no more than 0.02 eV. A lower form may still have been missed. Zero-point motion and the entropy of vibrations are left out.", "Only the neutral solute was calculated. The host's bands only touch or overlap slightly, so the real crystal may have a gap, and a charged solute may then cost less.", "The remaining notes are on the crystal's structure and ground state.", "The ground state's bands, in r²SCAN, touch or overlap only slightly, and that functional can close a real gap."]}, "run_times": {"this_property": ["Choice of a supercell: 4 s on 16 vCPUs (AMD EPYC).", "r²SCAN single point, 3 runs (2 atoms, 15×15×15 k-mesh): 7 to 9 s each on 4 vCPUs (AMD EPYC), summing to 25 s.", "r²SCAN single point, 4 runs (54 atoms): from 57 s (5×5×5 k-mesh) to 3.6 min (3×3×3 k-mesh, spin-polarised) on 16 vCPUs (AMD EPYC), summing to 9.2 min.", "r²SCAN relaxation in a fixed cell, 7 runs (54 atoms, 3×3×3 k-mesh): from 38 s (4 steps) to 10 min (spin-polarised, 7 steps) on 16 vCPUs (AMD EPYC), summing to 18 min.", "Together these used 7.2 vCPU-hours.", "Its runs, timed or not, include those on the perfect crystal, but not any shared ones behind its elements' energies and its competing phases."]}}